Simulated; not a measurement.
{"material": "amorphous Si₅₃B₄₇ oxide", "family": "silicate glasses and oxynitrides", "design": {"base": "Si", "second": "B", "second_percent": 47, "third": null, "third_percent": 0, "fourth": null, "fourth_percent": 0, "nitrogen": 0}, "nominal_atomic_percent": {"B": 17.0, "O": 63.83, "Si": 19.17}, "method": "One cell of this glass, which learned potentials quenched from the melt and DFT then relaxed. One cell's values scatter about the glass's. Springs kept the hot anions from pairing. So fast a quench leaves more disorder than a real glass has, and the composition may really crystallise or unmix. VASP then calculated the cells in r²SCAN+rVV10 at one k-point, without spin. A cell counts as relaxed if no force is over 0.15 eV/Å. A learned potential proposes how the ions follow a strain or a field, and directions in which it slides are pinned. That can leave one cell's modulus a fifth too high. The moduli are Voigt's averages, an upper bound. Neighbours are counted within 1.32 times the cation's usual distance to its three nearest anions, and their means are over the cations. The mean bond length averages each kind of bond's median. The formation energy is from the elements' crystals and molecules, whose runs had their own cutoff and k-meshes, with no correction. The electrons' responses are plain r²SCAN's. The spectrum is of independent electrons on a finer mesh, with the empty bands raised by HSE06's shift. Tauc's line is fitted where α is 30,000 to 200,000 per cm, and no gap is given where it ends well below the cells' lowest transitions. The index is at 633 nm, from ε∞ in a finite field, with that spectrum's dispersion.", "check_against_measurements": {"summary": "Against measurements on dense films and bulk glasses of oxides and oxynitrides, this method's mean error, and its root-mean-square error in a change, were: density 1% low and 5% (45 cases); Young's modulus 18% low and 21% (29 cases); index 1% high and 3% (34 cases); dielectric constant κ 3% low and 37% (76 cases); Tauc gap 13% low and 23% (31 cases, and 1 with no value). Over amorphous materials of all sorts, they were 1% high and 2% for 50 bond lengths, and 1% high and 13% for 53 coordination numbers. No formation energy or thermal conductivity was compared.", "properties": {"density": {"bar": "met", "least_change_taken_as_resolved": "12%"}, "Young's modulus": {"bar": "missed, with an error in a change of 21% (23% among films), against a bar of 11% and 64% for predicting no change", "least_change_taken_as_resolved": "26%"}, "refractive index": {"bar": "missed, with an error in a change of 4.1% among films, against a bar of 3.5% and 19% for predicting no change", "least_change_taken_as_resolved": "7%"}, "dielectric constant κ": {"bar": "missed, with an error in a change of 37% (45% among films), against a bar of 15% and 90% for predicting no change", "least_change_taken_as_resolved": "57%"}, "Tauc gap": {"bar": "missed, with an error in a change of 23%, against a bar of 9% and 39% for predicting no change", "least_change_taken_as_resolved": "26%"}, "mean bond length": {"bar": "missed, with an error in a change of 2.7% among films, against a bar of 2% and 22% for predicting no change", "least_change_taken_as_resolved": "4%"}, "mean coordination number": {"bar": "missed, with an error in a change of 13% (15% among films), against a bar of 10% and 69% for predicting no change", "least_change_taken_as_resolved": "17%"}}}, "atoms_in_the_cell": {"B": 16, "O": 62, "Si": 19}, "density_g_per_cm3": 1.992, "youngs_modulus_gpa": 26.318, "mean_coordination": 3.543, "mean_bond_length_angstrom": 1.52, "formation_energy_ev_per_atom": -2.795, "static_dielectric_constant": 3.437, "refractive_index": 1.445, "tauc_gap_ev": 8.295, "bulk_modulus_gpa": 18.196, "shear_modulus_gpa": 10.452, "electronic_dielectric_constant": 2.067, "hse06_gap_between_levels_at_gamma_ev": 7.476, "failures": [], "structure_from_the_learned_potential": {"cubic_cell_side_angstrom": 11.205, "positions_angstrom": {"B": [[9.066, 6.231, 1.169], [9.374, 2.985, 10.032], [5.852, 1.597, 9.775], [8.833, 1.667, 5.969], [1.751, 9.327, 9.983], [10.939, 7.036, 2.669], [5.039, 5.832, 9.23], [8.731, 10.667, 1.516], [1.097, 3.785, 6.565], [7.775, 2.392, 8.185], [10.845, 8.269, 10.343], [2.02, 10.758, 3.513], [3.384, 4.723, 10.739], [8.7, 1.853, 0.972], [8.599, 7.428, 10.25], [8.501, 5.338, 3.378]], "O": [[0.52, 3.297, 7.687], [2.281, 10.39, 9.3], [7.759, 7.478, 9.177], [2.274, 5.502, 10.537], [6.351, 9.47, 10.043], [0.163, 8.272, 3.016], [4.691, 4.498, 5.595], [4.813, 0.953, 2.497], [10.182, 6.923, 1.536], [2.465, 8.162, 10.084], [3.535, 0.044, 7.111], [6.095, 8.83, 7.516], [9.632, 10.153, 7.461], [4.589, 9.56, 5.378], [5.074, 0.914, 5.137], [8.423, 4.172, 4.053], [10.081, 1.237, 6.301], [5.199, 7.171, 9.392], [3.645, 2.76, 3.957], [0.657, 10.754, 3.459], [2.376, 3.418, 6.227], [6.256, 2.785, 3.755], [3.232, 3.533, 0.175], [6.585, 2.15, 8.784], [7.875, 2.04, 6.865], [5.282, 5.184, 8.055], [2.768, 10.407, 2.42], [7.505, 10.164, 1.145], [6.441, 0.783, 10.719], [4.863, 10.242, 0.793], [0.445, 9.386, 10.399], [6.699, 8.147, 5.028], [0.154, 7.013, 10.103], [4.518, 1.854, 9.776], [4.661, 7.037, 6.245], [2.486, 8.866, 7.145], [1.536, 7.027, 5.462], [2.634, 11.155, 4.662], [0.401, 4.665, 5.751], [10.158, 9.434, 4.998], [4.609, 5.072, 10.28], [10.831, 1.042, 8.816], [11.197, 8.146, 7.208], [0.118, 5.942, 3.406], [2.472, 5.028, 4.138], [9.211, 0.587, 0.882], [8.545, 6.527, 4.068], [8.484, 5.337, 2.015], [8.485, 6.405, 11.147], [9.508, 8.447, 10.41], [3.004, 0.952, 0.55], [8.192, 2.284, 2.147], [8.635, 2.708, 11.124], [8.525, 1.654, 4.643], [10.726, 3.215, 10.147], [0.921, 10.947, 7.032], [1.918, 2.131, 9.614], [1.842, 6.505, 8.109], [6.98, 5.79, 6.121], [8.818, 3.045, 8.779], [8.821, 7.706, 6.442], [9.439, 10.038, 2.504]], "Si": [[3.86, 0.035, 1.567], [0.445, 2.441, 9.057], [7.791, 7.014, 5.414], [9.935, 8.865, 6.499], [1.49, 7.609, 6.956], [3.171, 2.092, 10.633], [4.966, 1.851, 3.818], [5.406, 5.61, 6.501], [1.097, 5.683, 4.673], [7.856, 2.713, 3.64], [10.675, 9.665, 3.476], [6.305, 10.475, 0.087], [3.306, 3.936, 4.989], [1.713, 6.757, 9.723], [5.478, 8.433, 6.061], [3.974, 11.032, 5.565], [10.641, 0.236, 7.433], [2.293, 10.394, 7.679], [6.345, 8.253, 9.01]]}}, "structure_relaxed_by_dft": {"cubic_cell_side_angstrom": 11.23, "positions_angstrom": {"B": [[9.108, 6.245, 1.167], [9.392, 3.01, 10.041], [5.851, 1.59, 9.802], [8.848, 1.664, 5.982], [1.767, 9.345, 10.006], [10.966, 7.056, 2.684], [5.056, 5.839, 9.246], [8.737, 10.691, 1.531], [1.113, 3.791, 6.581], [7.785, 2.401, 8.203], [10.874, 8.297, 10.357], [2.011, 10.782, 3.532], [3.378, 4.724, 10.739], [8.722, 1.857, 0.972], [8.63, 7.447, 10.272], [8.522, 5.357, 3.391]], "O": [[0.536, 3.293, 7.698], [2.308, 10.407, 9.323], [7.78, 7.503, 9.204], [2.267, 5.5, 10.517], [6.355, 9.479, 10.086], [0.14, 8.301, 3.036], [4.705, 4.518, 5.601], [4.81, 0.959, 2.496], [10.235, 6.925, 1.532], [2.469, 8.168, 10.102], [3.549, 0.051, 7.129], [6.108, 8.853, 7.548], [9.666, 10.165, 7.496], [4.616, 9.588, 5.411], [5.078, 0.915, 5.138], [8.435, 4.183, 4.054], [10.09, 1.212, 6.316], [5.223, 7.18, 9.408], [3.662, 2.771, 3.964], [0.647, 10.775, 3.489], [2.392, 3.419, 6.233], [6.276, 2.776, 3.746], [3.222, 3.535, 0.16], [6.616, 2.115, 8.82], [7.894, 2.038, 6.884], [5.302, 5.193, 8.067], [2.751, 10.456, 2.423], [7.506, 10.19, 1.162], [6.412, 0.769, 10.761], [4.861, 10.249, 0.816], [0.458, 9.41, 10.421], [6.725, 8.168, 5.058], [0.152, 7.041, 10.094], [4.519, 1.876, 9.787], [4.68, 7.055, 6.265], [2.495, 8.898, 7.157], [1.556, 7.056, 5.465], [2.641, 11.153, 4.685], [0.423, 4.693, 5.782], [10.162, 9.462, 5.018], [4.603, 5.083, 10.289], [10.842, 1.052, 8.836], [0.005, 8.172, 7.21], [0.112, 5.97, 3.44], [2.479, 5.038, 4.154], [9.214, 0.582, 0.888], [8.569, 6.541, 4.092], [8.513, 5.372, 2.027], [8.521, 6.422, 11.17], [9.536, 8.472, 10.433], [3.021, 0.947, 0.534], [8.218, 2.298, 2.146], [8.673, 2.701, 11.139], [8.551, 1.671, 4.65], [10.749, 3.241, 10.146], [0.929, 10.979, 7.069], [1.911, 2.122, 9.636], [1.852, 6.527, 8.106], [6.998, 5.806, 6.136], [8.819, 3.081, 8.793], [8.849, 7.719, 6.468], [9.447, 10.074, 2.526]], "Si": [[3.858, 0.034, 1.569], [0.443, 2.445, 9.072], [7.819, 7.031, 5.438], [9.959, 8.885, 6.52], [1.503, 7.638, 6.959], [3.171, 2.094, 10.646], [4.978, 1.854, 3.819], [5.424, 5.623, 6.515], [1.108, 5.704, 4.691], [7.878, 2.72, 3.638], [10.682, 9.694, 3.496], [6.302, 10.485, 0.104], [3.322, 3.945, 4.999], [1.712, 6.768, 9.721], [5.5, 8.454, 6.087], [3.985, 11.055, 5.582], [10.665, 0.232, 7.458], [2.308, 10.424, 7.702], [6.363, 8.271, 9.041]]}}, "run_times": ["melt and quench on the learned potential PET-MAD-S 1.6, 6 runs (97 to 102 atoms): 3,824 to 8,134 s each on 4 vCPUs (AMD EPYC, Intel Xeon).", "r²SCAN+rVV10 relaxation in VASP, 6 runs (97 to 102 atoms): 249 to 910 s each on 16 vCPUs (AMD EPYC, Intel Xeon).", "r²SCAN response to a field in VASP, 4 runs (97 to 102 atoms): 766 to 1,856 s each on 16 vCPUs (AMD EPYC, Intel Xeon).", "r²SCAN response to a field in VASP (again, by damped steps, as the Born charges had missed their sum rule), 2 runs (97 to 102 atoms): 1,019 to 1,504 s each on 16 vCPUs (AMD EPYC, Intel Xeon).", "r²SCAN+rVV10 force constants in VASP, 4 runs (97 to 102 atoms): 427 to 870 s each on 16 vCPUs (AMD EPYC, Intel Xeon).", "r²SCAN+rVV10 elastic constants in VASP, 6 runs (97 to 102 atoms): 722 to 1,145 s each on 16 vCPUs (AMD EPYC, Intel Xeon).", "HSE06 levels in VASP, 4 runs (97 to 102 atoms): 106 to 145 s each on 16 vCPUs (AMD EPYC, Intel Xeon).", "r²SCAN optical spectrum in VASP, 4 runs (97 to 102 atoms): 299 to 399 s each on 16 vCPUs (AMD EPYC, Intel Xeon)."]}